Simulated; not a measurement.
{"formula": "CaMg2N2", "space_group": "P-3m1", "property": "Bader charges", "method": {"name": "r²SCAN, with Bader's analysis of the density", "program": "our DFT code", "known_error": "In our tests on over 100 crystals, our DFT code's and VASP's mean charges of an element differed by 0.01 e in the median, and by about 0.3 e at most, in perchlorates, where our DFT code's match a calculation with all the electrons."}, "notes": ["A Bader charge is not an oxidation state: in a salt it's usually smaller, and in an alloy it also counts how the atoms share the space.", "Our own script averages the atoms' charges, and gives any maximum of the density on a bond between two like atoms of a non-metal or metalloid to those atoms.", "The remaining notes are on the crystal's structure and ground state.", "The gap in r²SCAN is typically 20 to 30% too narrow, by our tests."], "values": {"mean_charges_e": {"Ca": 1.43, "Mg": 1.64, "N": -2.36}, "mean_basin_volumes_Å3": {"Ca": 12.3, "Mg": 5.3, "N": 21.2}}, "structure": {"cell": {"a": 3.53, "c": 6.055}, "sites": [["Ca", "1a", 0, 0, 0], ["Mg", "2d", "1/3", "2/3", 0.3598], ["N", "2d", "1/3", "2/3", 0.733]], "relaxed_in": "r²SCAN", "starting_structure": "a calculated one from the Materials Project"}, "ground_state": {"method": "r²SCAN", "program": "our DFT code", "energy_above_hull_meV_per_atom": 0, "magnetic_order": "none"}, "run_times": {"this_property": ["Our DFT code, r²SCAN single point with Bader charges (5 atoms, 648 k-points): 3 s on 4 vCPUs (Intel Xeon)."]}}